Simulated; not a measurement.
{"formula": "MnAl", "space_group": "Pmma", "property": "surface energy and work function", "of": {"face": "(1 0 1)", "termination": "half a plane of Al, with half a plane of Al at 0.89 Å and Mn at 1.27 Å beneath it as cut"}, "method": {"name": "r²SCAN on a slab", "program": "dft", "known_error": "In our r²SCAN tests on four faces of Fe and Ni, work functions were 0.25 to 1.0 eV too low, and Fe's mean surface energy matched measurement; other magnets' are untested."}, "notes": ["The slab was started in the crystal's magnetic order, and no other was tried at the face.", "The surface stress is rough: in our test on one face of a metal, it went from 0.8 to 1.9 N/m with the mesh and the thickness.", "The moments are sizes, for each element's outermost atoms, however deep those lie. Each is within a sphere whose radius is about 0.4 of its atom's shortest bond, so a change in that bond at the face changes the value by that alone.", "The cut isn't flat, but goes round some atoms.", "The cut breaks 41.1 Mn–Al (2.66 to 2.69 Å), 7.7 Al–Al (2.78 Å) and 2.6 Mn–Mn (2.75 Å) bonds per nm², for the two new faces together.", "The slab is bare and stoichiometric. A learned potential (PET-OMat) chose its cut and starting positions, from which r²SCAN relaxed it. A reconstruction may have been missed, and no other thickness was tried.", "The remaining notes are on the crystal's structure and ground state.", "r²SCAN can give a metal moments that are too large, or that the real one lacks, and can choose the wrong order.", "r²SCAN's large moments on Mn made several metals' volumes over 5% too large in our tests."], "caution": "The crystal's structure or ground state is in some doubt; see the notes after the results.", "values": {"surface_energy_J_per_m2": 1.81, "work_function_eV": 4.4, "tensile_surface_stress_averaged_over_directions_N_per_m": 1.0, "outer_atoms_move_out_from_slab_middle_A": {"Al": -0.13}, "moment_within_spheres_of_topmost_atoms_μB": {"Mn": {"least": 3.26, "greatest": 3.95}}, "their_moment_within_spheres_in_the_crystal_μB": {"Mn": 3.27}}, "structure": {"cell": {"a": 13.201, "b": 2.786, "c": 4.554}, "sites": [["Mn", "2e", 0.25, 0, 0.0574], ["Mn", "4i", 0.0821, 0, 0.6861], ["Al", "2f", 0.25, 0.5, 0.5624], ["Al", "4j", 0.0836, 0.5, 0.1872]], "relaxed_in": "r²SCAN", "starting_structure": "a calculated one from the Alexandria database", "slab": {"atoms": 72, "thickness_A": 12.9, "surface_cell": {"a": 2.79, "b": 27.93, "gamma": 90.0}}}, "ground_state": {"method": "r²SCAN", "program": "dft", "energy_above_hull_meV_per_atom": 11, "magnetic_order": "antiferromagnetic"}, "notes_on_the_results": {"notes": ["Another cut of this face gives 1.8 J/m².", "The remaining notes are on the crystal's structure and ground state.", "The crystal lies 11 meV per atom above another structure of this formula, one from the Materials Project in space group P4/mmm."]}, "run_times": {"this_property": ["The learned potential PET-OMat, first guess at the structure, which DFT may not use (24 atoms): 9 s on 4 vCPUs (AMD EPYC).", "The learned potential PET-OMat, screening and relaxations of candidate slabs, 4 runs: from 73 s (at most 96 atoms, 1 face) to 2.0 min (at most 155 atoms, 5 faces) on 16 vCPUs, summing to 6.4 min.", "r²SCAN relaxation in a fixed cell, 5 runs (spin-polarised, cell with vacuum, 5 steps): from 46 s (24 atoms, 52 k-points) to 2.9 min (72 atoms, 26 k-points) on 16 vCPUs (AMD EPYC), summing to 9.0 min.", "r²SCAN single point, 8 runs (spin-polarised): from 26 s (24 atoms, 800 k-points) to 3.9 min (72 atoms, 40 k-points, cell with vacuum) on 16 vCPUs (AMD EPYC), summing to 12 min.", "Together these used 7.4 vCPU-hours.", "These runs were for 5 cuts of its faces together."]}}